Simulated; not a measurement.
{"formula": "Hf2Mo3Si", "space_group": "P6_3/mmc", "property": "relaxed structure and formation energy", "method": {"name": "r²SCAN", "program": "dft", "known_error": "On alloys and other crystals with few anions or none in our tests, it missed measured formation enthalpies by 0.05 eV per atom and volumes by 1.5% on average. Its competing phases and elements may have used any of our builds. Put on one zero, their energies agreed within 0.13 meV per atom in nine of ten, but about one magnetic run in fifty ended in another state."}, "notes": ["A learned potential took the relaxation's first steps, and DFT finished it. No distortion of lower symmetry was looked for, except any that an order of spins or orbitals brings, so the crystal may be unstable against one.", "The values with spin–orbit coupling rest on a further run, with no atom moved. All the others leave it out.", "The hull is built from a list of measured and predicted phases of these elements, in the same method. Most of those were relaxed by a learned potential and then loosely by DFT, which in a few left the potential's cell as it was.", "In our tests the cohesive energies of 22 transition metals missed by 0.4 eV per atom on average, and a compound carries its elements' errors in proportion.", "The states at the Fermi level are averaged over about 0.1 eV.", "The formation energy is relative to hcp Hf, bcc Mo and diamond Si.", "Our list of phases has no other structure of this formula, so none was compared.", "The relaxed crystal is itself among the listed phases, one from the Materials Project."], "structure": {"cell": {"a": 5.259, "c": 8.597}, "sites": [["Hf", "4f", "1/3", "2/3", 0.0634], ["Mo", "6h", 0.8292, 0.6584, 0.25], ["Si", "2a", 0, 0, 0]], "relaxed_in": "r²SCAN", "before_relaxation": {"source": "a calculated one from the Materials Project", "space_group": "P6_3/mmc", "cell": {"a": 5.3, "c": 8.598}, "sites": [["Hf", "4f", "1/3", "2/3", 0.0633], ["Mo", "6h", 0.8298, 0.6596, 0.25], ["Si", "2a", 0, 0, 0]]}}, "values": {"formation_energy_eV_per_atom": -0.365, "energy_above_hull_meV_per_atom": 88, "cohesive_energy_eV_per_atom": 6.08, "band_gap_eV": 0.0, "states_at_fermi_level_per_eV_per_atom": 0.7, "unenhanced_sommerfeld_coefficient_mJ_per_K2_per_mol_of_atoms": 1.65, "density_g_per_cm3": 10.85, "volume_Å3_per_atom": 17.16, "magnetic_order": "none", "formation_energy_with_spin_orbit_eV_per_atom": -0.367, "band_gap_with_spin_orbit_eV": 0.0, "states_at_fermi_level_with_spin_orbit_per_eV_per_atom": 0.7, "dimensions_of_bonding": 3, "is_polar": false, "nearest_neighbours_Å": {"Mo–Mo": 2.56, "Mo–Si": 2.65, "Hf–Mo": 3.07}, "neighbours": {"Hf": "9 Mo (3 at 3.07 and 6 at 3.08 Å), 3 Si at 3.08 Å and 4 Hf (1 at 3.21 and 3 at 3.23 Å)", "Mo": "4 Mo (2 at 2.56 and 2 at 2.70 Å), 2 Si at 2.65 Å and 6 Hf (2 at 3.07 and 4 at 3.08 Å) [icosahedron]", "Si": "6 Mo at 2.65 Å and 6 Hf at 3.08 Å [icosahedron]"}, "lowest_mixture_of_other_formulas": [{"formula": "HfMo2", "space_group": "Fd-3m", "share_of_atoms": 0.5, "formation_energy_eV_per_atom": -0.166, "structure_is_from": "the Materials Project"}, {"formula": "HfMoSi", "space_group": "Pnma", "share_of_atoms": 0.5, "formation_energy_eV_per_atom": -0.74, "structure_is_from": "the Materials Project"}], "energy_above_that_mixture_meV_per_atom": 88}, "notes_on_the_results": {"notes": ["No lower state came from starting with parallel or opposed spins."]}, "run_times": {"relaxation_and_ground_state": ["The learned potential PET-MAD, first guess at the structure, which DFT may not use (12 atoms): 17 s on 4 vCPUs (AMD EPYC).", "r²SCAN single point, 10 runs (12 atoms): from 11 s (192 k-points, light settings) to 32 s (600 k-points) on 4 vCPUs (Intel Xeon), summing to 3.7 min.", "r²SCAN single point, 2 runs (24 atoms, 96 k-points, spin-polarised, light settings): 13 to 38 s each on 16 vCPUs.", "r²SCAN relaxation, 2 runs (12 atoms, 4 steps): 9 s (245 k-points) and 11 s (600 k-points) on 16 vCPUs (Intel Xeon).", "r²SCAN single point with band energies (12 atoms, 320 k-points, bands at 125 k-points): 6 s on 16 vCPUs (AMD EPYC).", "r²SCAN single point with density of states (12 atoms, 144 k-points, 1,152-point k-mesh for the density of states): 23 s on 4 vCPUs (Intel Xeon).", "r²SCAN+SOC single point with density of states (12 atoms, 144 k-points, 1,152-point k-mesh for the density of states): 38 s on 16 vCPUs (Intel Xeon).", "Together these used 48 vCPU-minutes."]}}